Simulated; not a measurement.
{"formula": "Ru2Si3", "space_group": "Pbcn", "property": "relaxed structure and ground state", "method": {"name": "OFR2", "program": "VASP 6.6.1", "in_general": "The crystal is relaxed with density functional theory in VASP, a plane-wave PAW code, using OFR2, a meta-GGA functional that takes the density's Laplacian in place of the orbitals' kinetic energy, with spin. DFT starts from a learned potential's guess (PET-MAD or PET-OMat) where that lies near the starting structure, and from the starting structure too where the guess goes far. A few collinear magnetic orders are tried wherever a moment survives, and the relaxation keeps the starting symmetry unless such an order lowers it. All this is at 0 K, for perfectly ordered crystals, without zero-point energy, spin–orbit coupling, a Hubbard U or long-range dispersion forces. VASP gives the energies, forces and stresses, and our own optimiser moves the atoms and the cell, with the stress corrected for the finite cutoff. In our tests 14 of 17 magnets with up to four atoms gave a result, for 4 to 38 core-hours each, and most larger ones hadn't after three hours on 16 CPUs. Its stress missed its energy's slope by enough to move the volumes of elemental H, Mn and Fe by 4 to 5%, and its forces on Zr were noisy by up to 0.08 eV/Å. Two elements that it doesn't take here converged in it to energies that seem too low by over 0.1 eV per atom, and a compound could do the same.", "caveats": ["In our tests this functional took one or more elements, which it isn't run on, to energies that seem too low by over 0.1 eV per atom. A compound could do the same."]}, "values": {"volume_Å3_per_atom": 13.69, "density_g_per_cm3": 6.95, "formation_energy_eV_per_atom": -0.584, "band_gap_eV": 0.61, "least_direct_gap_eV": 0.61, "magnetic_order": "none"}, "structure": {"cell": {"a": 11.072, "b": 8.942, "c": 5.531}, "sites": [["Ru", "4c", 0, 0.0397, 0.25], ["Ru", "4c", 0, 0.5758, 0.25], ["Ru", "8d", 0.2456, 0.1877, 0.2368], ["Si", "8d", 0.0739, 0.2066, 0.9438], ["Si", "8d", 0.1322, 0.3963, 0.3965], ["Si", "8d", 0.1794, 0.0635, 0.5872]], "relaxed_in": "OFR2", "starting_structure": "a calculated one from the Materials Project", "before_relaxation": {"space_group": "Pbcn", "cell": {"a": 11.091, "b": 8.951, "c": 5.543}, "sites": [["Ru", "4c", 0, 0.0399, 0.25], ["Ru", "4c", 0, 0.5762, 0.25], ["Ru", "8d", 0.2456, 0.1878, 0.2369], ["Si", "8d", 0.0741, 0.2056, 0.9418], ["Si", "8d", 0.1321, 0.3962, 0.3963], ["Si", "8d", 0.1797, 0.0628, 0.5868]]}}, "notes_on_the_results": {"notes": ["Relaxed Ru₂Si₃: space group Pbcn, 40 atoms in the primitive cell, 13.69 Å³ per atom, 6.95 g/cm³", "Neighbours: Ru1 has 8 Si at 2.37 to 2.73 Å and 4 Ru (2 at 2.86 and 2 at 3.02 Å). Ru2 has 6 Si (2 at 2.32, 2 at 2.37 and 2 at 2.46 Å) and 4 Ru (2 at 2.99 and 2 at 3.08 Å). Ru3 has 7 Si at 2.35 to 2.52 Å and 4 Ru (2 at 2.98, 1 at 2.99 and 1 at 3.02 Å). Si1 has 5 Ru at 2.37 to 2.58 Å and 3 Si (1 at 2.63, 1 at 2.70 and 1 at 2.80 Å). Si2 has 4 Ru at 2.32 to 2.46 Å and 2 Si at 2.72 and 2.77 Å. Si3 has 5 Ru at 2.35 to 2.73 Å and 4 Si at 2.63 to 2.80 Å.", "Formation energy: −0.584 eV per atom, from hcp Ru (space group P6_3/mmc) and Si (space group Fd-3m).", "Magnetism: no moments survive from a start with parallel spins.", "Band gap (OFR2): 0.61 eV, direct, at Γ."]}, "run_times": {"this_calculation": ["The learned potential PET-MAD, first guess at the structure, which DFT may not use (40 atoms): 13 s on 4 vCPUs (AMD EPYC).", "VASP, OFR2 single point, 3 runs (40 atoms): from 11 min (54 k-points) to 19 min (64 k-points) on 16 vCPUs (AMD EPYC), summing to 41 min.", "The learned potential PET-OMat, finite-difference Hessian to precondition DFT's relaxation (40 atoms): 16 s on 4 vCPUs (AMD EPYC).", "VASP, OFR2 relaxation (40 atoms, 24 k-points, 3 steps): 14 min on 16 vCPUs (Intel Xeon).", "VASP, OFR2 single point with band energies (40 atoms, 54 k-points, bands at 73 k-points): 41 min on 16 vCPUs (Intel Xeon).", "Together these used 25 vCPU-hours."]}}